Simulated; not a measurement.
{"formula": "KLiSnF6", "space_group": "P-31c", "property": "refractive index and optical absorption", "method": {"name": "r²SCAN by independent particles, moved to HSE06's gap, without excitons, local fields, phonons or spin–orbit coupling", "program": "dft", "known_error": "In our tests on 54 crystals with direct gaps over 1.2 eV, it missed the refractive index measured below the gap by 3% on average, while Abbe numbers were about a quarter too high, and absorption near the edge was often only half the measured."}, "notes": ["The onsets rest on HSE06's gap, which is too narrow in such halides, and leave out excitons, which lower a real edge and so take back part of that error. In our tests on five, that gap lay from 1.5 eV under the measured edge of absorption to 0.3 above it.", "The remaining notes are on the crystal's structure and ground state.", "The gap of a halide in r²SCAN is typically 25 to 35% too narrow, by our tests."], "values": {"refractive_index_at_long_wavelengths": 1.38, "electronic_permittivity": 1.9, "refractive_index_at_589_nm": 1.38, "refractive_index_at_589_nm_by_polarisation": {"across c": 1.39, "along c": 1.38}, "birefringence_at_long_wavelengths": 0.007, "birefringence_at_589_nm": 0.008, "abbe_number": 93, "onset_of_direct_absorption_at_1_per_μm_eV": 8.29, "onset_above_band_gap_eV": 0.23, "onset_of_direct_absorption_at_10_per_μm_eV": 8.57, "direct_absorption_at_589_nm_per_μm": 0, "efficiency_of_an_ideal_solar_cell_0.5_μm_thick_by_direct_absorption_percent": 0.0}, "structure": {"cell": {"a": 5.313, "c": 11.498}, "sites": [["K", "2b", 0, 0, 0], ["Li", "2c", "1/3", "2/3", 0.25], ["Sn", "2d", "2/3", "1/3", 0.25], ["F", "12i", 0.0091, 0.3773, 0.6539]], "relaxed_in": "r²SCAN", "starting_structure": "a calculated one from the Alexandria database"}, "ground_state": {"method": "r²SCAN", "program": "dft", "energy_above_hull_meV_per_atom": 14, "magnetic_order": "none"}, "notes_on_the_results": {"notes": ["Every transition is moved up by 1.45 eV, which makes the least direct gap 8.10 eV, as in HSE06. The band gap in HSE06 is 8.06 eV, and without phonons nothing is absorbed between the two.", "The transition across r²SCAN's least direct gap, at Γ, is weak: its Kane energy 2|p|²/m is 0.04 eV, as a mean over polarisations (0.06 across c and 0.00 along c). That is summed over the 2 transitions within about 0.03 eV of the lowest. The first transition at that point whose mean Kane energy is 1 eV or more lies 0.17 eV higher.", "The polarisations' onsets lie close together: their spread, from where one reaches 1 per μm to where all do, is 0.06 eV.", "Up to 15 eV, the mean ε₂, smoothed by 0.1 eV, has peaks of 1.2 at 9.6 eV, 1.8 at 11.6 eV, 0.86 at 12.3 eV and 1.6 at 14.1 eV."]}, "run_times": {"this_property": ["HSE06 single point with band energies (18 atoms, 32 k-points, bands at 1 k-point): 19 s on 16 vCPUs (AMD EPYC).", "r²SCAN single point with independent-particle optics (18 atoms, 75 k-points, 135 bands, k·p interpolation between the k-points): 33 s on 4 vCPUs (AMD EPYC).", "r²SCAN single point with independent-particle optics (18 atoms, 75 k-points, 1 k-point for the optics, 43 empty bands): 13 s on 4 vCPUs (AMD EPYC).", "Together these used 8.1 vCPU-minutes."]}}